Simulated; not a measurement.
{"film": "amorphous In–Ga–Zn oxide (In:Ga:Zn = 2:1:2)", "defect": "one added H", "series": "Added H atoms in amorphous In–Ga–Zn oxide (In:Ga:Zn = 2:1:2), from site to site", "method": "Plane-wave PAW DFT in our DFT code, at the one k-point (¼, ¼, ¼) and at the film's own fixed lattice. r²SCAN found the structures, with the middle of a smooth cutoff at 330 eV in the searches and then at 540 eV. HSE06, DD-PBE0 and HISS are single points at those structures, at 510 eV. DD-PBE0 has 1/ε∞ = 0.265 of exact exchange, by the film's calculated ε∞, and HISS is a double range-separated hybrid. An even number of electrons was relaxed without spin, and then tested for a lower magnetic state in r²SCAN, but in the hybrids only at saddles with a narrow gap. \"HSE06, relaxed\" is no single point, but has each structure converged again in HSE06. At each charge DFT relaxed starting structures about the site, and for a full shell that stayed there a learned potential proposed more. The lowest form at the site was taken, which needn't be the lowest in the cell. Where hops were searched, it then settled, step by step, into any lower minimum that it reaches with its electrons kept, either over less than 0.2 eV or, if that minimum is no hop away, by a way no higher than its lowest hop. Values are for the settled form unless they say otherwise. H was searched throughout one sphere, of radius 3.5 Å about an O, so its forms lie at different places. At +1 it's a hydroxyl. At −1 it was searched as H⁻ on metal, and separately as a hydroxyl beside two electrons that metals trap within 4.2 Å of the H, and a level takes the lower of those in each method unless it says otherwise. That second search mostly began by drawing two metals together as the O between them made way. It had no learned potential, hops or settling, so how fast its form arises is unknown, and charge 0 wasn't started from it. A hop moves an O or H by over 1.5 Å to another site, or changes what an H is bonded to. It keeps any trapped electrons at every minimum and saddle on its way, and in r²SCAN has a barrier back of at least 0.15 eV. Its barrier is r²SCAN's highest saddle over the start, with no zero-point energy or correction for images. Where it has several, those within 0.1 eV of that one were tested too, and some lower ones, as where its prefactor is large. Its rate adds the waiting time over any of them that lengthens the wait by a quarter or more in some method. An untested one may still be the slowest. A rate is along that one way, and counts no time in any minimum but the start. A hop's end may fall further. A single hop may be undone, so these aren't the activation energies of diffusion. Climbing-image nudged elastic bands (NEBs) ran towards the likeliest neighbouring minima. A saddle was sought at each hump, and any that converged was relaxed down both sides, until saddles, or NEBs with no hump, joined the two ends, or a few rounds had run. The lowest hops found are given, with each sort of end in turn. Rates are from harmonic transition-state theory with quantum modes and no thermal expansion, times Skodje and Truhlar's tunnelling factor for a parabolic barrier. A prefactor is one saddle's rate divided by exp(−barrier/kT), so it includes the zero-point energy, which the barrier leaves out. Every method's rate has r²SCAN's prefactor, in which any other mode within 15 cm⁻¹ of zero counts as 15. The modes are the whole cell's, at the lower cutoff. Structures and charges are r²SCAN's. In, Ga and Zn count as bonded to O within 2.65, 2.35 and 2.5 Å, and to H within 2.45, 2.2 and 2.25. A bond to O is broken or made if it passes that by 0.15 Å on both sides. Coordinates are in Å from the O, the vacant site, the H or the middle of two H.", "film's_making": "The film is modelled by 7 cubic, periodic and stoichiometric cells of 161 atoms, with no surface and no hydrogen of their own. A learned potential cooled each from a melt, at 10 K/ps from 1,900 to 700 K, at no pressure. 1 more of this film's cells was dropped for beginning to crystallise. r²SCAN relaxed the cells to zero pressure, though a cube keeps a shear stress of about 1 GPa, and aged them: it put a vacancy (neutral, and +2) or a proton at each O, or a hydride beside each metal atom, relaxed, undid that and relaxed again, and kept any form that was over 0.04 eV lower with no O–O or metal–metal bond. A wider search can still find lower ones. A sputtered or ALD film isn't made so, and its structure may differ.", "known_errors": "At 34 sites r²SCAN's search was repeated with twice the effort and another seed. Of their 50 lowest barriers, 37 stayed within 0.05 eV. The rest moved by a median of 24%, and three several-fold, mostly as the defect began in another form. At the full cutoff and with opposite finite differences, 12 hops' r²SCAN prefactors moved by 0.08 of a decade (root mean square; 20%), but the harmonic approximation itself wasn't tested. Converged again in cells eight times as large, in r²SCAN at the lower cutoff, 61 barriers moved by 0.10 eV (root mean square; 12% of their mean), and most where the defect rearranges the film widely. Nine more had saddles whose filled level lay over r²SCAN's conduction edge or within 0.3 eV of it, and at least four of those ionised. Even with their electrons kept at the defect, the nine fell by 25% on average (17% in HSE06 at those structures), and two by over 75%. At the same structures, 31 r²SCAN barriers differed in VASP by 0.05 eV (root mean square; 6%). Against the RPA at the same structures, 36 barriers of defects with H were on average 12% lower in r²SCAN, and 7 to 8% in HSE06 and DD-PBE0, while HISS's scattered by 12%. For 24 of bare vacancies, the root mean square difference was 5% in HSE06 and DD-PBE0, 10% in r²SCAN and 14% in HISS. ", "lab_check": "We found no measurement of single hops in a film, or of H⁻'s, so only H⁺'s long-range diffusion was tested. For H⁺ in crystalline In₂O₃, HSE06's diffusivity at 450 °C was 6 times the measured one, within our bar of 30 times, but its activation energy was 44% (0.21 eV) too high, which misses our bar of 25%. In amorphous InGaZnO₄, HSE06's diffusivity (a geometric mean of eight cells) was off from four measured ones by a factor of 12 (from the logarithms' root mean square), within the bar of 30, being about 12 times too low at 100 °C and 19 times too high at 400. Its activation energy was 54% (0.44 eV) over the slope through those four, which misses the bar of 25%, and the other methods' were 46 to 68% over. The search was widened after the first comparison, in which HSE06 had a factor of 14 and 61%. The four are from one study, by way of a later paper's figure, of films rich in H whose ratio we took to be 1:1:1, and don't lie on one line: deuterium's slope up to 200 °C is 0.89 eV, and H's from 300 °C is 1.29. In crystalline ZnO, where we set no bar as measured slopes disagree, HSE06's diffusivity at 300 °C was about 85 times two measured ones, which traps may lower. Models of films' anneals and transistors' drift that were built on like calculations have missed their tests against measurements.", "cell": {"atoms": "In28 Ga14 Zn28 O91", "side_Å": 12.76, "film's_density_g/cm³": 6.03}, "site": "cell 5, site 114, an O that was chosen at random, apart from its cell's others", "charges": [{"charge": "+1", "start": {"hydrogen_is": "a hydroxyl", "hydrogen": [{"nearest_O_Å": 1.011, "next_O_Å": 1.61, "between_those_O_Å": 2.61, "nearest_O's_metals": "Zn at 2.03 Å (4 O), In at 2.15 Å (6 O), In at 2.29 Å (6 O)", "Bader_charge_e": 0.63}]}, "search": "29 relaxations at neighbouring places, 68 NEBs and 68 saddles", "hops": [{"hop": "the proton moves to another O", "saddles_on_the_way": 2, "at_the_highest": "H turns on its O", "H_moves_Å": [2.88], "film's_change": {"furthest_move": "O by 0.58 Å", "move_over_0.5_Å": "1 O and 2 In", "bonds_broken": "2 In–O"}, "saddle": {"its_unstable_mode_moves_most": "H", "hydrogen": [{"nearest_O_Å": 0.965, "next_O_Å": 2.52, "between_those_O_Å": 3.08, "nearest_O's_metals": "Ga at 1.88 Å (4 O), In at 2.21 Å (6 O)", "Bader_charge_e": 0.58}], "atoms_within_3.5_Å_of_the_moving_H_xyz": "H 0.00 0.00 0.00; O 0.32 0.18 0.89; Ga -0.53 -0.62 2.37; O 0.17 -2.38 -0.82; In 2.44 0.75 0.60; In -1.82 -2.01 -0.33; O -0.81 1.75 -2.16; O 0.93 2.79 0.08; O -2.24 1.80 0.86; O -0.72 -2.38 1.73; O 2.69 0.34 -1.49; O -1.72 -1.15 -2.36; In -1.06 2.96 -0.45; O 2.97 -1.34 0.59; Ga -2.16 0.61 -2.65", "imaginary_wavenumber_cm⁻¹": 331}, "end": {"hydrogen_is": "a hydroxyl", "hydrogen": [{"nearest_O_Å": 0.989, "next_O_Å": 1.76, "between_those_O_Å": 2.72, "nearest_O's_metals": "Ga at 1.90 Å (4 O), In at 2.20 Å (5 O)", "Bader_charge_e": 0.61}]}, "end_over_the_start_eV": {"r²SCAN": 0.63, "HSE06": 0.6, "DD-PBE0": 0.6, "HISS": 0.61, "HSE06, relaxed": 0.59}, "barrier_eV": {"r²SCAN": 0.84, "HSE06": 0.86, "DD-PBE0": 0.86, "HISS": 0.89, "HSE06, relaxed": 0.85}, "barrier's_range_across_methods": {"eV": 0.05, "percent_of_their_mean": 6}, "zero-point_change_eV": -0.01, "rates": {"100 °C": {"prefactor_THz": 12.0, "log10_of_the_rate_per_second": {"r²SCAN": 1.7, "HSE06": 1.4, "DD-PBE0": 1.4, "HISS": 1.0, "HSE06, relaxed": 1.5}, "range_in_decades": 0.7, "H's_rate_over_D's": 1.2}, "250 °C": {"prefactor_THz": 14.0, "log10_of_the_rate_per_second": {"r²SCAN": 5.0, "HSE06": 4.9, "DD-PBE0": 4.8, "HISS": 4.5, "HSE06, relaxed": 4.9}, "range_in_decades": 0.5, "H's_rate_over_D's": 1.2}, "400 °C": {"prefactor_THz": 16.0, "log10_of_the_rate_per_second": {"r²SCAN": 6.9, "HSE06": 6.8, "DD-PBE0": 6.7, "HISS": 6.5, "HSE06, relaxed": 6.8}, "range_in_decades": 0.4, "H's_rate_over_D's": 1.2}}}, {"hop": "the proton moves to another O", "saddles_on_the_way": 3, "at_the_highest": "H turns on its O", "H_moves_Å": [3.87], "film's_change": {"furthest_move": "O by 0.64 Å", "move_over_0.5_Å": "1 O"}, "saddle": {"its_unstable_mode_moves_most": "H", "hydrogen": [{"nearest_O_Å": 0.963, "next_O_Å": 2.78, "between_those_O_Å": 2.81, "nearest_O's_metals": "Ga at 1.91 Å (4 O), In at 2.11 Å (6 O)", "Bader_charge_e": 0.58}], "atoms_within_3.5_Å_of_the_moving_H_xyz": "H 0.00 0.00 0.00; O -0.62 0.50 0.55; Ga -0.09 0.84 2.36; In -2.63 0.50 -0.08; In 0.90 -2.26 1.26; O 1.14 -0.56 2.48; O 1.29 -2.35 -0.89; O 2.82 0.79 -0.12; O -2.25 -0.71 -1.75; O 1.27 -0.04 -2.65; Zn -0.75 -0.29 -2.88; O 0.94 2.62 -1.33; O -1.25 -2.47 1.35; Ga 2.19 1.34 -1.72; O -0.03 2.66 2.11; Zn 0.64 3.38 0.44", "imaginary_wavenumber_cm⁻¹": 158}, "end": {"hydrogen_is": "a hydroxyl", "hydrogen": [{"nearest_O_Å": 0.99, "next_O_Å": 1.77, "between_those_O_Å": 2.76, "nearest_O's_metals": "Ga at 1.94 Å (4 O), In at 2.15 Å (5 O)", "Bader_charge_e": 0.62}]}, "end_over_the_start_eV": {"r²SCAN": 0.66, "HSE06": 0.61, "DD-PBE0": 0.61, "HISS": 0.58, "HSE06, relaxed": 0.6}, "barrier_eV": {"r²SCAN": 1.04, "HSE06": 1.06, "DD-PBE0": 1.06, "HISS": 1.05, "HSE06, relaxed": 1.05}, "barrier's_range_across_methods": {"eV": 0.02, "percent_of_their_mean": 2}, "zero-point_change_eV": -0.02, "rates": {"100 °C": {"prefactor_THz": 70.0, "log10_of_the_rate_per_second": {"r²SCAN": -0.2, "HSE06": -0.5, "DD-PBE0": -0.5, "HISS": -0.3, "HSE06, relaxed": -0.4}, "range_in_decades": 0.3, "H's_rate_over_D's": 1.1}, "250 °C": {"prefactor_THz": 82.0, "log10_of_the_rate_per_second": {"r²SCAN": 3.9, "HSE06": 3.7, "DD-PBE0": 3.7, "HISS": 3.8, "HSE06, relaxed": 3.8}, "range_in_decades": 0.2, "H's_rate_over_D's": 1.0}, "400 °C": {"prefactor_THz": 92.0, "log10_of_the_rate_per_second": {"r²SCAN": 6.2, "HSE06": 6.0, "DD-PBE0": 6.0, "HISS": 6.1, "HSE06, relaxed": 6.1}, "range_in_decades": 0.2, "H's_rate_over_D's": 1.0}}}, {"hop": "the proton moves to another O", "saddles_on_the_way": 2, "H_moves_Å": [4.57], "film's_change": {"furthest_move": "In by 0.40 Å", "bonds_broken": "1 In–O"}, "saddle": {"its_unstable_mode_moves_most": "H", "hydrogen": [{"nearest_O_Å": 1.233, "next_O_Å": 1.23, "between_those_O_Å": 2.43, "nearest_O's_metals": "Zn at 1.96 Å (4 O), In at 2.05 Å (6 O), In at 2.24 Å (5 O)", "Bader_charge_e": 0.6}], "atoms_within_3.5_Å_of_the_moving_H_xyz": "H 0.00 0.00 0.00; O 1.07 -0.46 0.39; O -1.13 0.05 -0.49; In -0.09 -2.14 0.18; Zn -0.36 0.00 -2.28; O 1.14 1.09 -1.79; Zn 1.37 0.59 2.02; Zn 0.90 2.46 -0.38; O 0.17 -2.02 -2.09; In 2.82 0.26 -0.81; O 2.35 1.79 0.79; O -0.38 1.28 2.75; O -0.85 -2.15 2.19; In -3.03 -0.78 -0.70; O -2.04 -2.77 -0.50", "imaginary_wavenumber_cm⁻¹": 1097}, "end": {"hydrogen_is": "a hydroxyl", "hydrogen": [{"nearest_O_Å": 0.966, "next_O_Å": 2.42, "between_those_O_Å": 3.15, "nearest_O's_metals": "Zn at 2.02 Å (4 O), In at 2.13 Å (5 O), In at 2.40 Å (6 O)", "Bader_charge_e": 0.58}]}, "end_over_the_start_eV": {"r²SCAN": 0.52, "HSE06": 0.47, "DD-PBE0": 0.46, "HISS": 0.36, "HSE06, relaxed": 0.47}, "barrier_eV": {"r²SCAN": 1.35, "HSE06": 1.33, "DD-PBE0": 1.33, "HISS": 1.34, "HSE06, relaxed": 1.32}, "barrier's_range_across_methods": {"eV": 0.03, "percent_of_their_mean": 2}, "zero-point_change_eV": -0.09, "other_saddles_that_slow_it": [{"over_r²SCAN's_highest_eV": {"r²SCAN": -0.07, "HSE06": -0.09, "DD-PBE0": -0.09, "HISS": -0.13}, "imaginary_wavenumber_cm⁻¹": 457, "zero-point_change_eV": 0.0, "prefactor_THz": {"100 °C": 31.0, "250 °C": 40.0, "400 °C": 47.0}}], "rates": {"100 °C": {"prefactor_THz": 680.0, "log10_of_the_rate_per_second": {"r²SCAN": -3.9, "HSE06": -3.5, "DD-PBE0": -3.5, "HISS": -3.4, "HSE06, relaxed": -3.4}, "range_in_decades": 0.6, "H's_rate_over_D's": 2.4}, "250 °C": {"prefactor_THz": 210.0, "log10_of_the_rate_per_second": {"r²SCAN": 1.0, "HSE06": 1.3, "DD-PBE0": 1.3, "HISS": 1.3, "HSE06, relaxed": 1.4}, "range_in_decades": 0.4, "H's_rate_over_D's": 2.0}, "400 °C": {"prefactor_THz": 120.0, "log10_of_the_rate_per_second": {"r²SCAN": 3.7, "HSE06": 3.9, "DD-PBE0": 3.9, "HISS": 4.0, "HSE06, relaxed": 4.0}, "range_in_decades": 0.3, "H's_rate_over_D's": 1.8}}, "notes": ["Its rates, and H's over D's (in r²SCAN), count the other saddle given too, while the barrier and the prefactor beside them are those of r²SCAN's highest alone. A height over it is from single points at both saddles, as the search left them, with spin tested only at a narrow gap. Relaxed HSE06 takes HSE06's."]}], "notes": ["It also shifts to and from a neighbouring place, over less than 0.2 eV and with too low a barrier back to count as a hop."]}, {"charge": "−1", "start": {"hydrogen_is": "H on metal", "hydrogen": [{"nearest_O_Å": 2.227, "its_metals": "Ga at 1.55 Å (3 O), Ga at 1.92 Å (4 O)", "Bader_charge_e": -0.41}]}, "search": "22 relaxations at neighbouring places, 19 NEBs and 19 saddles", "ionising": "It can give electrons to the conduction band, as it becomes a hydroxyl. In r²SCAN the lowest such way found has its top 0.64 eV over the start. That is only an upper bound, and has no rate, since the band lies well over its true edge at this k-point. That way is lower than any hop that was found at this charge, so in r²SCAN it would probably ionise first.", "hops": [{"hop": "H moves among the metals", "saddles_on_the_way": 2, "H_moves_Å": [3.39], "film's_change": {"furthest_move": "Ga by 1.64 Å", "move_over_0.5_Å": "1 Ga, 4 O and 2 In", "bonds_broken": "2 In–O and 2 Ga–O", "bonds_made": "1 In–O, 2 Ga–O and 1 Zn–O"}, "saddle": {"its_unstable_mode_moves_most": "H", "hydrogen": [{"nearest_O_Å": 2.273, "its_metals": "Ga at 1.69 Å (4 O), Ga at 2.08 Å (4 O)", "Bader_charge_e": -0.47}], "atoms_within_3.5_Å_of_the_moving_H_xyz": "H 0.00 0.00 0.00; Ga -1.49 -0.48 0.64; Ga 0.29 -1.59 -1.31; Zn -0.16 2.17 0.65; O 1.92 -1.12 -0.48; O -1.92 1.32 0.09; O -1.39 -1.95 -0.50; O 1.38 2.06 -0.44; O -0.56 -1.18 2.17; In 2.91 0.82 0.35; O 0.68 -0.91 -3.00; Ga 2.09 -2.39 0.79; O -0.55 1.84 2.65; Ga -0.12 0.14 3.35; Zn -1.95 2.21 -1.70; O -1.54 0.84 -2.96", "imaginary_wavenumber_cm⁻¹": 237}, "end": {"hydrogen_is": "H on metal", "hydrogen": [{"nearest_O_Å": 2.457, "its_metals": "Zn at 1.69 Å (4 O), In at 1.95 Å (6 O)", "Bader_charge_e": -0.44}]}, "end_over_the_start_eV": {"r²SCAN": -0.17, "HSE06": -0.24, "DD-PBE0": -0.24, "HISS": -0.26, "HSE06, relaxed": -0.24}, "barrier_eV": {"r²SCAN": 0.73, "HSE06": 0.64, "DD-PBE0": 0.65, "HISS": 0.67, "HSE06, relaxed": 0.65}, "barrier's_range_across_methods": {"eV": 0.09, "percent_of_their_mean": 13}, "zero-point_change_eV": -0.01, "rates": {"100 °C": {"prefactor_THz": 0.54, "log10_of_the_rate_per_second": {"r²SCAN": 1.8, "HSE06": 3.0, "DD-PBE0": 2.9, "HISS": 2.7, "HSE06, relaxed": 3.0}, "range_in_decades": 1.2, "H's_rate_over_D's": 1.4}, "250 °C": {"prefactor_THz": 0.47, "log10_of_the_rate_per_second": {"r²SCAN": 4.6, "HSE06": 5.5, "DD-PBE0": 5.4, "HISS": 5.2, "HSE06, relaxed": 5.4}, "range_in_decades": 0.9, "H's_rate_over_D's": 1.3}, "400 °C": {"prefactor_THz": 0.43, "log10_of_the_rate_per_second": {"r²SCAN": 6.1, "HSE06": 6.8, "DD-PBE0": 6.8, "HISS": 6.6, "HSE06, relaxed": 6.8}, "range_in_decades": 0.7, "H's_rate_over_D's": 1.2}}}, {"hop": "H moves among the metals", "saddles_on_the_way": 2, "H_moves_Å": [2.7], "film's_change": {"furthest_move": "Ga by 1.65 Å", "move_over_0.5_Å": "1 Ga, 7 O, 1 Zn and 1 In", "bonds_broken": "3 In–O, 1 Ga–O and 1 Zn–O", "bonds_made": "1 In–O, 2 Ga–O and 1 Zn–O"}, "saddle": {"its_unstable_mode_moves_most": "H", "hydrogen": [{"nearest_O_Å": 2.37, "its_metals": "Zn at 1.59 Å (3 O), Ga at 2.17 Å (4 O)", "Bader_charge_e": -0.41}], "atoms_within_3.5_Å_of_the_moving_H_xyz": "H 0.00 0.00 0.00; Zn -1.34 0.75 -0.40; Ga 0.07 -2.16 0.10; O 1.24 -1.47 1.39; O 0.73 -1.70 -1.54; O 1.12 1.78 1.24; Ga 1.63 1.74 -0.58; O -2.12 0.57 1.45; O -1.60 -0.23 -2.14; Zn -0.56 1.71 2.12; O 1.41 1.05 -2.29; O -1.71 -2.33 0.81; O 3.00 0.48 -0.22; O -1.24 2.61 -1.25; In 2.52 0.36 1.94; Ga -2.09 -1.16 2.14; In 2.63 -0.88 -1.86; In -0.50 1.49 -3.06", "imaginary_wavenumber_cm⁻¹": 218}, "end": {"hydrogen_is": "H on metal", "hydrogen": [{"nearest_O_Å": 2.351, "its_metals": "Zn at 1.65 Å (3 O), Ga at 1.69 Å (4 O)", "Bader_charge_e": -0.45}]}, "end_over_the_start_eV": {"r²SCAN": 0.6, "HSE06": 0.59, "DD-PBE0": 0.59, "HISS": 0.62, "HSE06, relaxed": 0.58}, "barrier_eV": {"r²SCAN": 0.85, "HSE06": 0.81, "DD-PBE0": 0.81, "HISS": 0.81, "HSE06, relaxed": 0.81}, "barrier's_range_across_methods": {"eV": 0.04, "percent_of_their_mean": 5}, "zero-point_change_eV": 0.0, "rates": {"100 °C": {"prefactor_THz": 0.32, "log10_of_the_rate_per_second": {"r²SCAN": 0.0, "HSE06": 0.5, "DD-PBE0": 0.5, "HISS": 0.5, "HSE06, relaxed": 0.5}, "range_in_decades": 0.6, "H's_rate_over_D's": 1.4}, "250 °C": {"prefactor_THz": 0.29, "log10_of_the_rate_per_second": {"r²SCAN": 3.2, "HSE06": 3.6, "DD-PBE0": 3.6, "HISS": 3.7, "HSE06, relaxed": 3.7}, "range_in_decades": 0.4, "H's_rate_over_D's": 1.3}, "400 °C": {"prefactor_THz": 0.28, "log10_of_the_rate_per_second": {"r²SCAN": 5.0, "HSE06": 5.4, "DD-PBE0": 5.4, "HISS": 5.4, "HSE06, relaxed": 5.4}, "range_in_decades": 0.3, "H's_rate_over_D's": 1.2}}}]}], "note_on_the_runs": "A run of rough relaxations has up to four, with the time of all and the steps of the longest.", "run_times": ["rough r²SCAN relaxations of a search, in our DFT code, 14 runs (162 atoms): 118 to 617 s each on 8 vCPUs (AMD EPYC).", "rough r²SCAN bands, with their saddles and descents, in our DFT code, 87 runs (162 atoms): 123 to 2,769 s each on 8 vCPUs (AMD EPYC, Intel Xeon).", "r²SCAN saddle search and single point, in our DFT code, 6 runs (162 atoms): 231 to 386 s each on 8 vCPUs (AMD EPYC).", "single points in HSE06, DD-PBE0, HISS, with the search for lower states, in our DFT code, 10 runs (162 atoms): 36 to 56 s each on one H200.", "HSE06 saddle search and single point, in our DFT code, 5 runs (162 atoms): 26 to 102 s each on one H200.", "r²SCAN relaxation and single point, in our DFT code, 5 runs (162 atoms): 196 to 341 s each on 8 vCPUs (AMD EPYC).", "HSE06 relaxation and single point, in our DFT code, 5 runs (162 atoms): 20 to 22 s each on one H200.", "the whole cell's rough r²SCAN force constants, by finite differences, in our DFT code, 7 runs (162 atoms): 158 to 187 s each on one H200.", "the whole cell's rough r²SCAN force constants, by finite differences, in our DFT code, 2 runs (162 atoms): 194 to 204 s each on one H100.", "single points in r²SCAN, HSE06, DD-PBE0, HISS, with the search for lower states, in our DFT code, 4 runs (162 atoms): 39 to 54 s each on one H100."]}